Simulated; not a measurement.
{"formula": "Ca5N2S2", "space_group": "C2/m", "property": "relaxed structure and formation energy", "method": {"name": "r²SCAN", "program": "dft", "known_error": "On compounds other than oxides and halides in our tests, it missed measured formation enthalpies by 0.06 eV per atom and volumes by 1.6% on average. Its competing phases and elements may have used any of our builds. Put on one zero, their energies agreed within 0.13 meV per atom in nine of ten, but about one magnetic run in fifty ended in another state."}, "notes": ["A learned potential took the relaxation's first steps, and DFT finished it. No distortion of lower symmetry was looked for, except any that an order of spins or orbitals brings, so the crystal may be unstable against one.", "The hull is built from a list of measured and predicted phases of these elements, in the same method. Most of those were relaxed by a learned potential and then loosely by DFT, which in a few left the potential's cell as it was.", "A label such as Ca1 counts that element's sites, in the structure's order.", "The formation energy is relative to fcc Ca, N₂ molecules and orthorhombic S₈.", "Our list of phases has no other structure of this formula, so none was compared.", "The gap in r²SCAN is typically 20 to 30% too narrow, by our tests."], "values": {"formation_energy_eV_per_atom": -1.56, "energy_above_hull_meV_per_atom": 63, "cohesive_energy_eV_per_atom": 4.44, "band_gap_eV": 1.85, "gap_is_direct": false, "least_direct_gap_eV": 1.92, "density_g_per_cm3": 2.61, "volume_Å3_per_atom": 20.64, "magnetic_order": "none", "dimensions_of_bonding": 3, "is_polar": false, "nearest_neighbours_Å": {"Ca–N": 2.34, "Ca–S": 2.78}, "neighbours": {"Ca1": "2 N at 2.60 Å (180° apart) and 4 S at 2.90 Å [CaN₂S₄ octahedron, angles 75 to 105°]", "Ca2": "2 N at 2.34 and 2.55 Å and 3 S (1 at 2.78 and 2 at 2.88 Å) [CaN₂S₃ trigonal bipyramid]", "Ca3": "3 N (2 at 2.40 and 1 at 2.57 Å) and 2 S at 2.93 and 2.96 Å", "N": "6 Ca at 2.34 to 2.60 Å", "S": "7 Ca at 2.78 to 2.96 Å"}, "shortest_distances_of_other_pairs_Å": {"Ca–Ca": 3.09}, "lowest_mixture_of_other_formulas": [{"formula": "Ca3N2", "space_group": "Ia-3", "share_of_atoms": 0.556, "formation_energy_eV_per_atom": -0.953, "structure_is_from": "the Materials Project"}, {"formula": "CaS", "space_group": "Fm-3m", "share_of_atoms": 0.444, "formation_energy_eV_per_atom": -2.461, "structure_is_from": "the Materials Project"}], "energy_above_that_mixture_meV_per_atom": 63}, "structure": {"cell": {"a": 13.064, "b": 4.607, "c": 7.53, "beta": 124.93}, "sites": [["Ca", "2a", 0, 0, 0], ["Ca", "4i", 0.1191, 0, 0.7338], ["Ca", "4i", 0.3518, 0, 0.6208], ["N", "4i", 0.1126, 0, 0.4173], ["S", "4i", 0.3768, 0, 0.0327]], "relaxed_in": "r²SCAN", "before_relaxation": {"source": "a calculated one from the Alexandria database", "space_group": "C2/m", "cell": {"a": 13.131, "b": 4.623, "c": 7.59, "beta": 124.94}, "sites": [["Ca", "2a", 0, 0, 0], ["Ca", "4i", 0.1198, 0, 0.7341], ["Ca", "4i", 0.3526, 0, 0.6206], ["N", "4i", 0.1123, 0, 0.4177], ["S", "4i", 0.3768, 0, 0.032]]}}, "notes_on_the_results": {"notes": ["Through its 2 N and 4 S, Ca1 shares faces with 6 Ca, edges with 2 Ca, and corners with 12 Ca (Ca–N/S–Ca 112 to 154°). Through its 2 N and 3 S, Ca2 shares a face with 1 Ca, edges with 6 Ca, and corners with 13 Ca (Ca–N/S–Ca 103 to 175°). Through its 3 N and 2 S, Ca3 shares faces with 2 Ca, edges with 6 Ca, and corners with 9 Ca (Ca–N/S–Ca 103 to 175°).", "No moments survive from a start with parallel spins.", "The band gap is indirect, from the zone-boundary point k = (0, 0, 0.5) to Γ. The least direct gap lies at Γ. Here k is in the reciprocal axes of the conventional cell."]}, "run_times": {"relaxation_and_ground_state": ["The learned potential PET-MAD, first guess at the structure, which DFT may not use (9 atoms): 17 s on 4 vCPUs (Intel Xeon).", "r²SCAN single point, 2 runs (9 atoms): 10 s (45 k-points, spin-polarised) and 13 s (192 k-points) on 4 vCPUs (AMD EPYC).", "r²SCAN relaxation (9 atoms, 45 k-points, 6 steps): 14 s on 4 vCPUs (AMD EPYC).", "r²SCAN single point with band energies, 2 runs (9 atoms, 45 k-points): 11 s (bands at 20 k-points) and 15 s (bands at 103 k-points) on 4 vCPUs (AMD EPYC).", "Together these used 5.3 vCPU-minutes."]}}